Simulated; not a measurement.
{"formula": "LaPtO3", "space_group": "Pbcm", "property": "relaxed structure and formation energy", "method": {"name": "r²SCAN", "program": "our DFT code", "known_error": "On oxides and halides in our tests, it missed measured formation enthalpies by 0.07 eV per atom and volumes by 1% on average. Its competing phases and elements may have used any of our builds. Put on one zero, their energies agreed within 0.13 meV per atom in nine of ten, but about one magnetic run in fifty ended in another state."}, "notes": ["A learned potential took the relaxation's first steps, and DFT finished it. No distortion of lower symmetry was looked for, except any that an order of spins or orbitals brings, so the crystal may be unstable against one.", "The values with spin–orbit coupling rest on a further run, with no atom moved and the spins started along c. All the others leave it out. In our tests on six compounds, our DFT code and VASP differed by 0.01 eV per atom on average in the coupling's effect on the formation energy.", "The hull is built from a list of measured and predicted phases of these elements, in the same method. Most of those were relaxed by a learned potential and then loosely by DFT, which in a few left the potential's cell as it was.", "In our tests the cohesive energies of 22 transition metals missed by 0.4 eV per atom on average, and a compound carries its elements' errors in proportion.", "A label such as O1 counts that element's sites, in the structure's order.", "The formation energy is relative to double hcp La, fcc Pt and O₂ molecules.", "With spin–orbit coupling a gap in r²SCAN is usually too narrow, so it needn't be nearer the real one than the gap without.", "r²SCAN can choose the wrong magnetic order, or give one to a crystal that really has none."], "caution": "Some of these results are doubtful; see the notes after them.", "values": {"formation_energy_eV_per_atom": -2.185, "energy_above_hull_meV_per_atom": 54, "cohesive_energy_eV_per_atom": 5.81, "band_gap_eV": 0.17, "gap_is_direct": false, "least_direct_gap_eV": 0.18, "density_g_per_cm3": 8.47, "volume_Å3_per_atom": 14.98, "magnetic_order": "antiferromagnetic", "kind_of_order_is_decided_in_this_method": true, "net_moment_μB_per_formula_unit": 0.0, "formation_energy_with_spin_orbit_eV_per_atom": -2.198, "band_gap_with_spin_orbit_eV": 0.0, "dimensions_of_bonding": 3, "is_polar": false, "nearest_neighbours_Å": {"Pt–O": 1.95, "La–O": 2.43}, "neighbours": {"La": "8 O at 2.43 to 2.67 Å [LaO₈ cube]", "Pt": "4 O (2 at 1.95 and 2 at 1.96 Å) [PtO₄ square]", "O1": "2 Pt at 1.96 Å (129° apart) and 2 La at 2.67 Å", "O2": "1 Pt at 1.95 Å and 3 La (1 at 2.43, 1 at 2.50 and 1 at 2.56 Å)"}, "shortest_distances_of_other_pairs_Å": {"La–Pt": 3.33, "Pt–Pt": 3.54}, "lowest_mixture_of_other_formulas": [{"formula": "La2Pt2O5", "space_group": "P4_2/m", "share_of_atoms": 0.514, "formation_energy_eV_per_atom": -2.38, "structure_is_by_analogy": true}, {"formula": "La3Pt3O11", "space_group": "Pn-3", "share_of_atoms": 0.486, "formation_energy_eV_per_atom": -2.091, "structure_is_from": "the Materials Project"}], "energy_above_that_mixture_meV_per_atom": 54}, "structure": {"cell": {"a": 4.054, "b": 13.08, "c": 5.649}, "sites": [["La", "4d", 0.2364, 0.0814, 0.25], ["Pt", "4d", 0.4324, 0.8314, 0.25], ["O", "4c", 0.3603, 0.25, 0], ["O", "8e", 0.2441, 0.5791, 0.5085]], "relaxed_in": "r²SCAN", "before_relaxation": {"source": "a calculated one from the Alexandria database", "space_group": "Pbcm", "cell": {"a": 4.09, "b": 13.175, "c": 5.673}, "sites": [["La", "4d", 0.2382, 0.0809, 0.25], ["Pt", "4d", 0.4262, 0.8313, 0.25], ["O", "4c", 0.361, 0.25, 0], ["O", "8e", 0.2439, 0.5776, 0.5062]]}}, "notes_on_the_results": {"notes": ["Through its 8 O, La shares edges with 6 La and 4 Pt, and corners with 2 La and 2 Pt. Through its 4 O, Pt shares edges with 4 La, and corners with 2 La and 2 Pt (Pt–O–Pt 129°).", "Another structure of this formula, one built by analogy in space group Pnma, lies 106 meV per atom above the crystal.", "The relaxed crystal is itself among the listed phases, one from Alexandria.", "The band gap is indirect, from a point near k = (0.5, 0.5, 0.17) to the zone-boundary point k = (0.5, 0.5, 0). At their nearest, the two edges' k-points lie 0.19 Å⁻¹ apart. The least direct gap lies at the zone-boundary point k = (0.5, 0.5, 0). Here k is in the reciprocal axes of the conventional cell.", "With spin–orbit coupling it has no gap, as the valence and conduction bands overlap by at least 0.02 eV.", "Without a U, the gap in r²SCAN of a compound with moments on an open d shell can be several times too narrow.", "The moments vanish in a run with spin–orbit coupling, so the magnetic order that is given may exist only without it."]}, "run_times": {"relaxation_and_ground_state": ["The learned potential PET-MAD, first guess at the structure, which DFT may not use (20 atoms): 12 s on 4 vCPUs (AMD EPYC).", "Our DFT code, r²SCAN single point, 5 runs (20 atoms): from 14 s (72 k-points, light settings) to 34 s (72 k-points, spin-polarised, light settings) on 4 vCPUs (AMD EPYC), summing to 2.1 min.", "Our DFT code, r²SCAN single point, 20 runs (spin-polarised): from 11 s (20 atoms, 72 k-points, light settings) to 72 s (80 atoms, 36 k-points, light settings) on 16 vCPUs (AMD EPYC), summing to 7.3 min.", "Our DFT code, r²SCAN relaxation, 5 runs (spin-polarised): from 25 s (40 atoms, 36 k-points, 6 steps) to 61 s (20 atoms, 140 k-points, 6 steps) on 16 vCPUs (AMD EPYC), summing to 3.8 min.", "Our DFT code, r²SCAN single point with band energies, 4 runs (20 atoms, spin-polarised): from 16 s (40 k-points, bands at 16 k-points) to 73 s (300 k-points, bands at 112 k-points) on 16 vCPUs (AMD EPYC), summing to 2.9 min.", "Our DFT code, r²SCAN+SOC single point with band energies, 2 runs (20 atoms, 40 k-points, bands at 16 k-points): 42 to 53 s each on 16 vCPUs (AMD EPYC).", "Our DFT code, r²SCAN+SOC single point with band energies (20 atoms, 40 k-points, bands at 16 k-points): 7.6 min on 16 vCPUs (AMD EPYC).", "Together these used 6.3 vCPU-hours."]}}